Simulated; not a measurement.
{"formula": "V5Rh6Zn", "space_group": "Immm", "property": "plasma frequency and Fermi velocity", "method": {"name": "r²SCAN", "program": "The DFT code and BoltzTraP2 26.3.1", "known_error": "In our tests on 28 metals, its plasma frequencies missed the measured ones by 13% in the median and were mostly too high, most of all in the magnets Fe and FeSn, at 1.7 and 2.6 times the measured."}, "notes": ["BoltzTraP2 interpolated the bands from 5362 irreducible k-points. The sums over the Fermi surface are at 300 K, without spin–orbit coupling. The plasma frequency is Drude's, unscreened. All electrons are taken to have one mean free path λ, which isn't calculated. Correlations that make electrons heavier are left out.", "These are the figures of the magnetic order that is given, and can change much with that order.", "The remaining notes are on the crystal's structure and ground state.", "r²SCAN can give a metal moments that are too large, or that the real one lacks, and can choose the wrong order."], "caution": "The crystal's structure or ground state is in some doubt; see the notes after the results.", "values": {"plasma_frequency_eV": 2.75, "rms_fermi_velocity_1e5_m_per_s": 2.7, "resistivity_times_mean_free_path_1e-16_ohm_m2": 19.2, "lowest_plasma_frequency_eV": 1.95, "highest_plasma_frequency_eV": 3.25, "resistivity_times_mean_free_path_along_best_axis_1e-16_ohm_m2": 13.0, "resistivity_times_mean_free_path_along_worst_axis_1e-16_ohm_m2": 45.3}, "structure": {"cell": {"a": 3.98, "b": 6.951, "c": 11.684}, "sites": [["V", "2a", 0, 0, 0], ["V", "4i", 0, 0, 0.3166], ["V", "4j", 0.5, 0, 0.1479], ["Rh", "4h", 0, 0.2301, 0.5], ["Rh", "8l", 0, 0.2633, 0.169], ["Zn", "2d", 0.5, 0, 0.5]], "relaxed_in": "r²SCAN", "starting_structure": "a calculated one from the Alexandria database"}, "ground_state": {"method": "r²SCAN", "program": "dft", "energy_above_hull_meV_per_atom": 22, "magnetic_order": "antiferromagnetic", "kind_of_order_is_decided_in_this_method": false}, "notes_on_the_results": {"notes": ["The plasma frequency is 3.25 eV along a, 2.88 along b and 1.95 along c, with a root mean square of 2.75. On their own k-mesh, these sums have 0.53 states per eV and atom at the Fermi level.", "The resistivity times λ is 13.0 × 10⁻¹⁶ Ω m² along a, 17.5 along b and 45.3 along c, with a harmonic mean of 19.2.", "The remaining notes are on the crystal's structure and ground state.", "The magnetic order is undecided, since the lowest states are too close to rank with confidence."]}, "run_times": {"this_property": ["r²SCAN single point with band energies, 46 runs (24 atoms, 270 k-points, spin-polarised): from 66 s (bands at 54 k-points) to 2.7 min (bands at 255 k-points) on 16 vCPUs (AMD EPYC), summing to 94 min.", "BoltzTraP2, band interpolation and Boltzmann transport, 5 runs (24 atoms, 34 bands): from 5 s (54 irreducible k-points) to 29 s (1,980 irreducible k-points) on 4 vCPUs (Intel Xeon), summing to 53 s.", "BoltzTraP2, band interpolation and Boltzmann transport (24 atoms, 34 bands, 5,362 irreducible k-points): 2.5 min on 32 vCPUs (AMD EPYC).", "Together these used 26 vCPU-hours."]}}